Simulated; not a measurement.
{"formula": "Pd3AuSb6Te2", "space_group": "R-3", "property": "Bader charges", "method": {"name": "r²SCAN, with Bader's analysis of the density", "program": "our DFT code", "known_error": "In our tests on over 100 crystals, our DFT code's and VASP's mean charges of an element differed by 0.01 e in the median, and by about 0.3 e at most, in perchlorates, where our DFT code's match a calculation with all the electrons."}, "notes": ["A Bader charge is not an oxidation state: in a salt it's usually smaller, and in an alloy it also counts how the atoms share the space.", "Our own script averages the atoms' charges, and gives any maximum of the density on a bond between two like atoms of a non-metal or metalloid to those atoms.", "Electrons between the atoms, as in an electride, count as an atom's unless the density has a maximum there.", "The values leave out spin–orbit coupling."], "values": {"mean_charges_e": {"Pd": -0.39, "Au": -0.7, "Sb": 0.28, "Te": 0.09}, "mean_basin_volumes_Å3": {"Pd": 19.5, "Au": 23.6, "Sb": 25.4, "Te": 27.0}}, "structure": {"cell": {"a": 9.352, "c": 11.415}, "sites": [["Pd", "9d", 0.5, 0, 0.5], ["Au", "3b", 0, 0, 0.5], ["Sb", "18f", 0.0004, 0.2543, 0.627], ["Te", "6c", 0, 0, 0.1323]], "relaxed_in": "r²SCAN", "starting_structure": "a calculated one, made by putting other elements into a structure from the Materials Project or the Crystallography Open Database and relaxing it with the learned potential PET-OMat"}, "ground_state": {"method": "r²SCAN", "program": "our DFT code", "energy_above_hull_meV_per_atom": 46, "magnetic_order": "none"}, "run_times": {"this_property": ["Our DFT code, r²SCAN single point with Bader charges (12 atoms, 324 k-points): 15 s on 16 vCPUs (AMD EPYC)."]}}